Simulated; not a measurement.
{"formula": "PrBr2", "space_group": "R3m", "property": "effective masses", "method": {"name": "r²SCAN+rVV10 without spin–orbit coupling or phonons, as the bare bands' conductivity masses, averaged over each edge's carriers at 300 K", "program": "Our DFT code and BoltzTraP2 26.3.1", "known_error": "We have no test on magnets, whose masses depend strongly on the functional."}, "notes": ["A carrier's mass is the harmonic mean over directions.", "The distance to the next band is the least at one k-point, among the states within 0.1 eV of the edge.", "A density-of-states mass is that of one band with both spins which would hold as many carriers.", "Real 4f levels, which are left out, can lie within the gap, and then take the place of a band edge.", "The moments are held in their order, which a real crystal may have lost at 300 K. Another order, even of nearly the same energy, can halve or double a heavy mass.", "Coordinates of k are in the reciprocal axes of the conventional cell.", "The remaining notes are on the crystal's structure and ground state.", "Pr is calculated as trivalent, with its 4f electrons held in the core, so their moment and levels are left out. Its PAW file is pslibrary's, regenerated with an added f projector that was set by agreement with VASP.", "r²SCAN+rVV10 can choose the wrong magnetic order, or give one to a crystal that really has none."], "caution": "Some of these results are doubtful; see the notes after them.", "values": {"electron_mass_mₑ": 1.7, "electron_masses_by_direction_mₑ": {"in the ab plane": 1.2, "along c": 9.9}, "electron_density_of_states_mass_mₑ": 3.9, "effective_density_of_conduction_states_at_300_K_per_cm3": 1.9e+20, "conduction_bottom_at": "zone-boundary point k = (0, 0.5, 1)", "distance_to_the_next_conduction_band_of_its_spin_eV": 2.03, "distance_to_the_conduction_bottom_of_the_other_spin_eV": 0.87, "hole_mass_mₑ": 0.62, "hole_masses_by_direction_mₑ": {"in the ab plane": 0.51, "along c": 1.1}, "hole_density_of_states_mass_mₑ": 0.39, "effective_density_of_valence_states_at_300_K_per_cm3": 6.1e+18, "valence_top_at": "zone-boundary point k = (0, 0, 1.5)", "distance_to_the_next_valence_band_of_its_spin_eV": "over 3", "distance_to_the_valence_top_of_the_other_spin_eV": "over 3"}, "structure": {"cell": {"a": 4.011, "c": 20.893}, "sites": [["Pr", "3a", 0, 0, 0], ["Br", "3a", 0, 0, 0.2411], ["Br", "3a", 0, 0, 0.4256]], "relaxed_in": "r²SCAN+rVV10", "starting_structure": "a calculated one from the Open Quantum Materials Database"}, "ground_state": {"method": "r²SCAN+rVV10", "program": "our DFT code", "energy_above_hull_meV_per_atom": 2, "magnetic_order_without_4f_moments": "ferromagnetic", "kind_of_order_is_decided_in_this_method": false}, "notes_on_the_results": {"notes": ["Holes, whose edge lies at the zone-boundary point k = (0, 0, 1.5): 0.51 mₑ in the ab plane and 1.05 along c, with a harmonic mean of 0.62. Their density-of-states mass, that of one band with both spins which would hold as many carriers as all their valleys do, is 0.39 mₑ. At the edge's own wavevector, the next band of its spin lies 3.94 eV lower. Among the states within 0.1 eV of the edge, that vertical distance falls to about 3.82 eV. The other spin's edge lies about 3.53 eV lower.", "The gap of these bands, 0.41 eV, is well under HSE06's, 0.71, so their edges may be other states than the real ones, or have other shapes.", "The remaining notes are on the crystal's structure and ground state.", "The magnetic order is undecided, since the lowest states are too close to rank with confidence.", "The gap depends on the order: in r²SCAN+rVV10 and on the same k-points, another state, with opposed spins and no net moment, has a gap that is 0.23 eV wider.", "In r²SCAN+rVV10, a gap as narrow as this crystal's is often half the real one, or less."]}, "run_times": {"this_property": ["Our DFT code, r²SCAN+rVV10 single point with band energies (3 atoms, 400 k-points, bands at 58 k-points, spin-polarised): 13 s on 4 vCPUs (AMD EPYC).", "Our DFT code, r²SCAN+rVV10 single point with band energies, 4 runs (3 atoms, 400 k-points, spin-polarised): from 5 s (bands at 292 k-points) to 9 s (bands at 320 k-points) on 16 vCPUs, summing to 26 s.", "BoltzTraP2, band interpolation and Boltzmann transport (3 atoms, 2 bands, 571 irreducible k-points): 5 s on 4 vCPUs (AMD EPYC).", "Together these used 8.1 vCPU-minutes."]}}